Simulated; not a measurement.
{"step": "SiH2Br2* → SiHBr2* + H*", "face": "C49-TiSi₂(021)", "about": "Part of a network of reactions for the thermal atomic layer deposition of TiSi2 on itself. The slab was cut from the crystal at rev-vdW-DF2's lattice (a = 3.537, b = 13.585, c = 3.572 Å), and is 8.6 Å thick, with its lowest 56% of atoms held and Si outermost. In rev-vdW-DF2 it had the lowest surface energy, by only 0.1%, of 34 endings of 9 low-index faces that aren't polar, each in its smallest cell, at chemical potentials midway between those of the film's equilibria with its two neighbouring solids. In rev-vdW-DF2's tests of this slab with Cl, CO and an adatom, a finer k-mesh than the energies' moved an energy of adsorption by up to 0.010 eV (0.7%), a wider cell (where the site was the same) by 0.01 eV (0.8%), and more held layers by 0.04 eV (3.3%), where the percentages are of those energies' mean size. By rev-vdW-DF2's static energies this ending would take up more Si even at the film's Si-poor limit, so a lone fragment here binds to a face that would probably be partly covered. The solid TiSi2 of a cycle's reactions is the usual form, against which this one's static energy is -0.015 eV an atom in rev-vdW-DF2. The film is taken to be this form of the crystal, though it may grow in another, or be amorphous.", "method": "Plane-wave PAW DFT in our DFT code. rev-vdW-DF2 made the structures and vibrations, from starts that learned potentials proposed, and r²SCAN+rVV10, optB88-vdW and RPBE are single points on those structures. optB88-vdW is close kin to rev-vdW-DF2, so their agreement shows little, and RPBE has no dispersion, so it binds large fragments too weakly. A star marks what is adsorbed. Each fragment is alone in its cell on a clean face, where a film that grows is crowded and rough. Energies are electronic, with no zero-point energy unless they say so. The slab is Ti30Si60, with its lowest 50 atoms held, in a cell of 1.36 nm² by 25 Å, with a dipole correction. Its k-mesh is 2×2 shifted for structures and 3×3 for energies, which are extrapolated from a Gaussian smearing of 0.2 eV. Each energy had a search for lower electronic states. rev-vdW-DF2's also tested for a magnet, and the other methods have spin only where it found one. Wavenumbers are with the slab held still, so by the reduced mass the stretch of a bond to one of its atoms is too low, by up to about half where that atom is much the lighter. Reactants and products are each at their lowest found, and apart, from runs that aren't among those timed here. For a metal complex that any cycle doses, a whole silane, H2, O2, O3 and N2O, that is only among the forms in which it lands from the gas. Free molecules and solids were relaxed in rev-vdW-DF2 too, in cells and meshes of their own, and each method has one cutoff for them and the slab. Atoms count as bonded within 1.22 times the sum of their covalent radii plus 0.1 Å, and hollows of different stacking aren't told apart.", "search": "The learned potential PET-MAD began 18 scans and 40 guesses with the bonds half made, and refined the lowest, which it also tried at 24 other places. Another learned potential climbed from 32 copies of the lowest tops. DFT tried 2 of the lowest paths, and a lower one may exist. Moves between sites and conformers are taken to be faster than the step. One calculator jumped between all these structures, which is the likely cause of any warning on its trajectory's energy.", "known_errors": ["Against 15 barriers of small molecules on Ru, Rh, Ir and NiAl, derived from measurements (three are those of functionals that match molecular beams, one of them RPBE), the mean absolute error was 0.41 eV (46% of the mean size) in rev-vdW-DF2, 0.50 (55%) in r²SCAN+rVV10, 0.35 (39%) in optB88-vdW and 0.16 (18%) in RPBE. On average rev-vdW-DF2 put the 7 from the gas 0.56 eV (77%) too low, the 5 splittings on the surface 0.29 eV (31%) too low and the 3 recombinations 0.28 eV (22%) too high. In rev-vdW-DF2, 29 differences between them of over 0.2 eV (0.87 on average) were 58% off, and 86% had the right sign. So rev-vdW-DF2 missed our pass mark (0.2 eV and 25%, with differences under 50% off and 85% right in sign). RPBE met it. Trends between faces are barely tested. No measured case had a halogen, a precursor or a large ligand, or was on Mo or a silicide.", "A random 162 steps were searched again on PET-MAD alone, about three times as hard and from another seed. In rev-vdW-DF2 its top was over 0.1 eV lower (about 14% of a typical barrier) in 24, and that much higher in 11. Only 10 of the lower ones were converged saddles that lead to the products, and those were at most 0.5 eV lower.", "As a test of the program alone, VASP made r²SCAN+rVV10 single points on the same structures for 1099 steps of smaller fragments without spin. Its barriers differed from our DFT code's by a mean 0.004 eV (0.6% of their mean size), and by at most 0.03."], "outcome": "On the lowest proposed path DFT couldn't converge this step's saddle, so the barrier is only an estimate, which may be too high or too low. The top is no stationary point: DFT relaxed it with its reacting coordinates held where PET-MAD's path was highest, and with springs on any other bond within the adsorbate that was about to part. An earlier saddle, 0.19 eV lower in rev-vdW-DF2, changes how the reactants are bound, and this top is from a further search that began beyond it. Its distances from the slab were held too, as a first relaxation slid away from that point or was otherwise unsound. ", "reaction_energy_eV": {"rev-vdW-DF2": -1.05, "r²SCAN+rVV10": -1.21, "optB88-vdW": -0.93, "RPBE": -0.64, "range": "0.57 eV, 60% of their mean size (0.28 eV without RPBE)", "signs": "agree"}, "in_rev-vdW-DF2": {"apart": {"SiH2Br2*": "no bond to the slab", "SiHBr2*": "Si to 1 Si and 1 Ti; H to 1 Ti", "H*": "H to 1 Si"}, "at_the_top": {"bonds_to_the_slab_Å": {"Br1–Si(s)": [2.75], "Si2–Si(s)": [2.33], "H3–Ti(s)": [1.92]}, "own_bonds_Å": {"Br1–Si2": 2.35, "Si2–H3": 1.5, "Si2–H4": 1.5, "Si2–Br5": 2.39}, "bader_charge_e": -0.49, "bader_charges_e": {"Br1": -0.56, "Si2": 1.97, "H3": -0.66, "H4": -0.61, "Br5": -0.64}, "work_function_eV": {"clean": 4.95, "with_it": 5.39}, "d_band_centre_of_the_bonded_atoms_when_clean_eV": 1.01, "largest_move_of_a_slab_atom_Å": 0.18, "wavenumbers_cm-1": "36i 22 39 57 89 108 252 267 275 380 513 751 946 2030 2112", "structure_Å": "Br1 0.00 0.00 2.59; Si2 0.51 2.07 1.60; H3 -0.62 1.73 0.68; H4 -0.31 3.18 2.18; Br5 2.42 2.53 2.95; Si(s) -0.68 -0.75 0.04; Si(s) 1.63 1.84 -0.44; Ti(s) -0.98 1.62 -1.21"}}, "notes": ["SiH2Br2* is taken as it lands from the gas, with no full bond from its Si to the slab. A form with one may be much lower, and may be the one in which it lands on another face.", "In RPBE the reactant lies above the free molecule at this structure, so that method's rates here mean little."], "run_times": ["a search for a fragment's poses with the learned potential PET-MAD (95 atoms): 706 s on 16 vCPUs (Intel Xeon).", "a search for a step's saddles with the learned potential PET-MAD, 2 runs (95 atoms): 906 to 1,230 s each on 16 vCPUs (AMD EPYC).", "rev-vdW-DF2 search for a saddle and its ends in our DFT code, with the learned potential PET-MAD choosing the steps, 4 runs (95 atoms): 398 to 1,510 s each on 16 vCPUs (AMD EPYC, Intel Xeon).", "rev-vdW-DF2 relaxation of a slab in our DFT code (90 atoms): 52 s on 16 vCPUs (Intel Xeon).", "rev-vdW-DF2 single point on a slab in our DFT code, with a search for lower electronic states, 3 runs (90 to 95 atoms): 31 to 832 s each on 16 vCPUs (AMD EPYC, Intel Xeon).", "r²SCAN+rVV10 single point on a slab in our DFT code, with a search for lower electronic states, 2 runs (90 to 95 atoms): 119 to 407 s each on 16 vCPUs (AMD EPYC, Intel Xeon).", "optB88-vdW single point on a slab in our DFT code, with a search for lower electronic states, 2 runs (90 to 95 atoms): 33 to 87 s each on 16 vCPUs (AMD EPYC, Intel Xeon).", "RPBE single point on a slab in our DFT code, with a search for lower electronic states, 2 runs (90 to 95 atoms): 44 to 56 s each on 16 vCPUs (AMD EPYC).", "searches for saddles and their ends with a learned potential, and not DFT (95 atoms): 22 s on one shared H100.", "rev-vdW-DF2 relaxation of a held top in our DFT code, with the learned potential PET-MAD choosing the steps (95 atoms): 155 s on 16 vCPUs (Intel Xeon).", "rev-vdW-DF2 force constants of an adsorbate by finite differences in our DFT code (95 atoms): 513 s on 16 vCPUs (Intel Xeon)."]}